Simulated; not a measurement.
{"material": "amorphous Si₀.₉Ho₀.₁O₁.₉₅ on GaN", "family": "amorphous insulators on GaN and silicon carbide", "design": {"channel": "GaN", "host": "Si", "guest": "Ho", "share": 0.1, "nitrogen": 0}, "what": "one cell of amorphous Si₀.₉Ho₀.₁O₁.₉₅", "formula": "Ho4O76Si35", "method": "Quenched from the melt with the learned potential PET-MAD, which also gave the vibrations, and relaxed with its cell in r²SCAN (our DFT code). The gap with vibrations is from one snapshot, so its difference from the gap at rest is noisy. A gap is at Γ. It passes over one filled level for every 20 anions, and up to as many empty ones that are spread over fewer than ten atoms. The optical permittivity is from r²SCAN in VASP.", "check_against_measurements": {"summary": "Barriers for holes were compared with 18 photoemission values from three groups, mostly of simple oxides on GaN. A change of insulator within one group's values was 0.63 eV off, against 1.03 eV for predicting no change, but among the metal oxides alone it was hardly better than predicting no change. Barriers for electrons failed the same check (1.6 eV off, no better than no change), and oxynitrides, the interface's own dipole and the other properties are unchecked.", "properties": {"barrier for holes": {"bar": "missed, with an error in a change of 0.63 eV, where 0.5 was allowed and predicting no change gives 1.03", "least_change_taken_as_resolved": "0.65 eV"}}, "failed": {"barrier for electrons": "an error in a change of 1.63 eV, against a bar of 0.50 and 1.60 for predicting no change"}}, "known_limit": "Against 12 measured cases on GaN and SiC, ten of this method's conduction edges were within about 0.8 eV, as often high as low. MgO's was about 3 eV too low, and that of an oxide of Al and Ti 1.5 eV too high. So a change in the barrier for electrons between insulators was no better than predicting none. Where our DFT code holds a lanthanide's 4f shell in the core, it uses pslibrary's PAW files with an added f projector. That projector was set by agreement with VASP, so a repeat in VASP isn't wholly independent.", "caveats": ["The learned potential treated Ho as Y. DFT has Ho with its 4f shell in the core, so the edges leave out any 4f levels.", "By our own rule, a cell is partly crystallised if its cations' strongest Bragg peak is over half a perfect crystal's. Glassy ones have 0.15 to 0.4 of it, and some lie between.", "The hybrid's gaps of these glasses can miss those of real films by about 2 eV either way. Silica's is 9.9 eV against a measured 8.9 (Afanas'ev and Stesmans, 2000), and MgO's barriers on GaN are 2.3 eV for holes and 0.1 for electrons, against a measured 1.2 and 2.8 (Supardan and colleagues, 2019)."], "quench_ps": 14.1, "partly_crystallised": false, "density_g_cm3": 2.988, "optical_permittivity_zz": 2.375, "gap_ev": {"r2scan": 5.478, "hse06": 6.607, "dielectric_dependent_pbe0": 9.109, "dielectric_dependent_pbe0_with_vibrations": 8.77}, "cations": {"Ho": {"anions_around": 6.5, "median_bond_angstrom": 2.37}, "Si": {"anions_around": 4.029, "median_bond_angstrom": 1.62}}, "largest_force_left_ev_angstrom": 0.025, "structure_from_learned_potential": {"lattice_angstrom": [[11.713, 0.0, 0.0], [0.0, 11.713, 0.0], [0.0, 0.0, 11.713]], "sites_fractional": [["O", 0.3572, 0.9015, 0.4288], ["O", 0.0052, 0.2271, 0.0269], ["O", 0.9804, 0.1101, 0.6346], ["O", 0.659, 0.3809, 0.6032], ["Si", 0.0021, 0.9503, 0.9439], ["Si", 0.6867, 0.1041, 0.4059], ["Si", 0.618, 0.9096, 0.5384], ["Si", 0.765, 0.4543, 0.557], ["O", 0.2774, 0.273, 0.39], ["O", 0.7899, 0.8898, 0.8025], ["O", 0.0736, 0.0038, 0.0493], ["Si", 0.3787, 0.823, 0.0834], ["O", 0.4174, 0.0579, 0.7968], ["O", 0.7285, 0.502, 0.2566], ["Si", 0.0099, 0.1299, 0.7642], ["Si", 0.7563, 0.9364, 0.9263], ["Si", 0.0667, 0.6923, 0.8881], ["O", 0.9378, 0.409, 0.2437], ["O", 0.042, 0.5902, 0.6199], ["Si", 0.3022, 0.4003, 0.9119], ["O", 0.5499, 0.1616, 0.0787], ["Si", 0.6515, 0.1654, 0.9765], ["O", 0.2415, 0.8055, 0.0525], ["Si", 0.1633, 0.7159, 0.1189], ["O", 0.1011, 0.1665, 0.2071], ["O", 0.0736, 0.7717, 0.2079], ["Si", 0.1587, 0.2625, 0.4614], ["O", 0.509, 0.4387, 0.7789], ["O", 0.2514, 0.6348, 0.1896], ["O", 0.4409, 0.7034, 0.0567], ["O", 0.6606, 0.036, 0.9284], ["O", 0.3609, 0.6121, 0.7382], ["O", 0.5431, 0.6299, 0.875], ["Si", 0.1538, 0.326, 0.7227], ["O", 0.1774, 0.7152, 0.8091], ["O", 0.8663, 0.8435, 0.1738], ["O", 0.1392, 0.4483, 0.224], ["O", 0.6269, 0.1877, 0.4998], ["O", 0.7727, 0.2109, 0.0191], ["Si", 0.1195, 0.0693, 0.301], ["Si", 0.5269, 0.1579, 0.2205], ["Si", 0.4926, 0.5736, 0.759], ["O", 0.5233, 0.9384, 0.634], ["Si", 0.3613, 0.9499, 0.2987], ["O", 0.9429, 0.5553, 0.3772], ["O", 0.7212, 0.5756, 0.5031], ["O", 0.0402, 0.0088, 0.8266], ["O", 0.0104, 0.8126, 0.9275], ["Si", 0.6603, 0.6722, 0.5797], ["O", 0.0126, 0.9805, 0.2918], ["Si", 0.9707, 0.8489, 0.2646], ["Si", 0.5007, 0.3039, 0.8012], ["O", 0.1863, 0.289, 0.5927], ["O", 0.6651, 0.7194, 0.1997], ["O", 0.4582, 0.2738, 0.254], ["O", 0.1929, 0.3949, 0.9902], ["O", 0.2543, 0.7597, 0.5941], ["O", 0.7481, 0.9287, 0.5902], ["Si", 0.9752, 0.519, 0.7122], ["Ho", 0.0525, 0.7147, 0.4982], ["O", 0.4758, 0.3513, 0.4676], ["Si", 0.7681, 0.7673, 0.1159], ["O", 0.2573, 0.4005, 0.7784], ["Si", 0.6895, 0.5873, 0.1555], ["O", 0.0974, 0.6369, 0.0192], ["O", 0.8895, 0.3906, 0.9523], ["O", 0.111, 0.1333, 0.4264], ["O", 0.7527, 0.7181, 0.6713], ["Si", 0.4871, 0.5912, 0.9961], ["O", 0.809, 0.3911, 0.4399], ["O", 0.2293, 0.1585, 0.023], ["O", 0.5851, 0.5358, 0.0806], ["Si", 0.563, 0.2918, 0.5592], ["Si", 0.2904, 0.7302, 0.7287], ["O", 0.1317, 0.8952, 0.4809], ["O", 0.6498, 0.1517, 0.2794], ["Ho", 0.9492, 0.9926, 0.5018], ["O", 0.9325, 0.8069, 0.3878], ["O", 0.9815, 0.5977, 0.8328], ["O", 0.155, 0.5643, 0.3859], ["O", 0.4493, 0.0504, 0.2587], ["Si", 0.8161, 0.8408, 0.6769], ["Si", 0.8408, 0.4661, 0.3279], ["Si", 0.2396, 0.5319, 0.2784], ["Ho", 0.0311, 0.4366, 0.0552], ["Si", 0.1058, 0.1389, 0.0709], ["Si", 0.3936, 0.3402, 0.3573], ["O", 0.2366, 0.0047, 0.2758], ["O", 0.1246, 0.2074, 0.7874], ["O", 0.8045, 0.6325, 0.0833], ["O", 0.6102, 0.7753, 0.5041], ["Si", 0.2593, 0.889, 0.5285], ["O", 0.3841, 0.8396, 0.2215], ["O", 0.8732, 0.9864, 0.978], ["Si", 0.0484, 0.4636, 0.337], ["O", 0.3566, 0.4674, 0.3098], ["O", 0.6024, 0.2451, 0.8749], ["O", 0.3723, 0.834, 0.7692], ["O", 0.6137, 0.9852, 0.4247], ["O", 0.0387, 0.3996, 0.7365], ["Ho", 0.3853, 0.0974, 0.9665], ["O", 0.7148, 0.8334, 0.0083], ["O", 0.3846, 0.5017, 0.9654], ["O", 0.4243, 0.9318, 0.0209], ["O", 0.4942, 0.2511, 0.6734], ["Si", 0.407, 0.9574, 0.7091], ["O", 0.5583, 0.6117, 0.6468], ["O", 0.9008, 0.1887, 0.8315], ["Si", 0.8876, 0.2551, 0.9516], ["O", 0.2989, 0.9807, 0.623], ["O", 0.0665, 0.3563, 0.4216], ["O", 0.8496, 0.4801, 0.663], ["O", 0.9433, 0.8365, 0.6278], ["O", 0.8191, 0.0879, 0.4164], ["O", 0.3942, 0.2901, 0.8949]]}, "structure_after_r2scan": {"lattice_angstrom": [[11.597, 0.063, 0.01], [0.063, 11.68, -0.276], [0.01, -0.276, 11.736]], "sites_fractional": [["O", 0.3537, 0.9092, 0.4306], ["O", 0.0061, 0.231, 0.0338], ["O", 0.9793, 0.1017, 0.6399], ["O", 0.6658, 0.3716, 0.6006], ["Si", 0.003, 0.9529, 0.946], ["Si", 0.6835, 0.0938, 0.401], ["Si", 0.6142, 0.9046, 0.5342], ["Si", 0.7652, 0.4488, 0.5492], ["O", 0.2811, 0.2759, 0.388], ["O", 0.7874, 0.8907, 0.8005], ["O", 0.0743, 0.0068, 0.0531], ["Si", 0.3831, 0.8262, 0.0856], ["O", 0.4183, 0.0599, 0.8013], ["O", 0.7329, 0.5073, 0.2507], ["Si", 0.0122, 0.1272, 0.7682], ["Si", 0.7553, 0.937, 0.9269], ["Si", 0.0678, 0.694, 0.8859], ["O", 0.9431, 0.4106, 0.2406], ["O", 0.05, 0.5882, 0.6156], ["Si", 0.3012, 0.4003, 0.9132], ["O", 0.5468, 0.1665, 0.0813], ["Si", 0.6502, 0.1694, 0.9796], ["O", 0.2446, 0.8054, 0.058], ["Si", 0.1671, 0.7143, 0.1182], ["O", 0.0954, 0.1675, 0.2154], ["O", 0.0731, 0.7682, 0.2078], ["Si", 0.1624, 0.2658, 0.4609], ["O", 0.5042, 0.4331, 0.7748], ["O", 0.2536, 0.6315, 0.1878], ["O", 0.4469, 0.7059, 0.0568], ["O", 0.6581, 0.0376, 0.9313], ["O", 0.3577, 0.611, 0.7347], ["O", 0.543, 0.6261, 0.8721], ["Si", 0.1533, 0.325, 0.7227], ["O", 0.1776, 0.7215, 0.8072], ["O", 0.8654, 0.8464, 0.1731], ["O", 0.1456, 0.4444, 0.2259], ["O", 0.6113, 0.1838, 0.4841], ["O", 0.7711, 0.217, 0.0243], ["Si", 0.1152, 0.0693, 0.3036], ["Si", 0.5288, 0.1585, 0.2233], ["Si", 0.4893, 0.5684, 0.7562], ["O", 0.5195, 0.9421, 0.6292], ["Si", 0.3601, 0.9553, 0.3018], ["O", 0.9423, 0.5557, 0.382], ["O", 0.7142, 0.567, 0.4972], ["O", 0.0454, 0.0092, 0.8314], ["O", 0.0089, 0.8142, 0.9302], ["Si", 0.6537, 0.6664, 0.5767], ["O", 0.0089, 0.9797, 0.2972], ["Si", 0.9688, 0.8473, 0.2656], ["Si", 0.5, 0.299, 0.8011], ["O", 0.1909, 0.2881, 0.5931], ["O", 0.665, 0.7229, 0.1942], ["O", 0.4731, 0.2811, 0.2652], ["O", 0.1929, 0.3943, 0.9931], ["O", 0.2543, 0.7608, 0.5912], ["O", 0.7448, 0.9239, 0.5875], ["Si", 0.9784, 0.5206, 0.7039], ["Ho", 0.0495, 0.7138, 0.4981], ["O", 0.4708, 0.3609, 0.4814], ["Si", 0.7683, 0.7691, 0.1117], ["O", 0.2547, 0.4026, 0.7814], ["Si", 0.6938, 0.5891, 0.15], ["O", 0.1014, 0.6373, 0.0135], ["O", 0.8909, 0.3934, 0.9592], ["O", 0.1134, 0.1358, 0.4298], ["O", 0.7484, 0.7163, 0.6661], ["Si", 0.4903, 0.5905, 0.9936], ["O", 0.8087, 0.3865, 0.4283], ["O", 0.2312, 0.1618, 0.0338], ["O", 0.5903, 0.5341, 0.0738], ["Si", 0.561, 0.2894, 0.5593], ["Si", 0.2902, 0.7317, 0.7248], ["O", 0.1276, 0.8928, 0.482], ["O", 0.6548, 0.1326, 0.2713], ["Ho", 0.945, 0.9867, 0.5035], ["O", 0.9296, 0.805, 0.3862], ["O", 0.981, 0.6018, 0.8259], ["O", 0.1549, 0.5718, 0.3844], ["O", 0.4414, 0.0611, 0.2639], ["Si", 0.8123, 0.8384, 0.6739], ["Si", 0.8419, 0.4674, 0.3247], ["Si", 0.243, 0.5342, 0.2788], ["Ho", 0.0328, 0.4429, 0.0588], ["Si", 0.1056, 0.1424, 0.0785], ["Si", 0.3971, 0.3469, 0.3648], ["O", 0.2315, 0.0001, 0.2737], ["O", 0.126, 0.2085, 0.7866], ["O", 0.8092, 0.6331, 0.0785], ["O", 0.6019, 0.7679, 0.5035], ["Si", 0.256, 0.8903, 0.5297], ["O", 0.3933, 0.8443, 0.2235], ["O", 0.8721, 0.99, 0.9791], ["Si", 0.0519, 0.4644, 0.3378], ["O", 0.3604, 0.4725, 0.317], ["O", 0.6026, 0.2465, 0.8782], ["O", 0.3751, 0.8351, 0.7654], ["O", 0.6131, 0.9739, 0.4195], ["O", 0.0358, 0.3988, 0.7312], ["Ho", 0.3866, 0.0988, 0.9715], ["O", 0.7162, 0.8338, 0.0052], ["O", 0.3844, 0.5029, 0.9661], ["O", 0.4238, 0.9344, 0.0234], ["O", 0.4997, 0.2417, 0.6727], ["Si", 0.405, 0.959, 0.7096], ["O", 0.5559, 0.604, 0.6452], ["O", 0.9021, 0.1872, 0.8379], ["Si", 0.8881, 0.2577, 0.9584], ["O", 0.2922, 0.9822, 0.6294], ["O", 0.0707, 0.3617, 0.4237], ["O", 0.8524, 0.4835, 0.6516], ["O", 0.9411, 0.8324, 0.6251], ["O", 0.8162, 0.0833, 0.422], ["O", 0.3919, 0.2878, 0.893]]}, "run_times": ["r²SCAN and HSE06 on the channel's crystal in our DFT code (4 atoms): 11 s on 16 vCPUs (Intel Xeon).", "melt, quench and vibrations of the glass with PET-MAD, 6 runs (115 atoms): 1,109 to 2,383 s each on 4 vCPUs (AMD EPYC, Intel Xeon).", "r²SCAN relaxation of the glass in our DFT code, 6 runs (115 atoms): 134 to 605 s each on 16 vCPUs (AMD EPYC, Intel Xeon).", "levels of the glass in our DFT code, once with HSE06 and twice with dielectric-dependent PBE0, 6 runs (115 atoms): 195 to 886 s each on 16 vCPUs (AMD EPYC, Intel Xeon).", "melt and quench of the insulator on the channel with PET-MAD, 10 runs (295 atoms): 1,285 to 1,988 s each on 16 vCPUs (AMD EPYC, Intel Xeon).", "r²SCAN relaxation of the stack in our DFT code, 10 runs (385 atoms): 460 to 963 s each on 16 vCPUs (AMD EPYC, Intel Xeon)."]}